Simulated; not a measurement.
{"formula": "Rh2MoO6", "space_group": "P4_2/mnm", "property": "optical response and colour of a metal", "method": {"name": "r²SCAN", "program": "dft", "known_error": "In our tests on 21 metals, its reflectance near 633 nm missed the measured one by 4 percentage points in the median, but by 19 to 28 in copper, TiN and AuAl₂, and in an earlier test by 38 in VN."}, "notes": ["The spectrum is that of independent particles, without local fields or spin–orbit coupling. The free electrons' damping isn't calculated, but taken as 0.1 eV. The transitions between bands are smeared by 0.1 eV, and their lifetimes, which would smooth peaks and dips, are left out.", "A reflectance is a flat surface's at normal incidence, and the colour is that of its mirror reflection in daylight. They and ε are means over polarisations. The film is free-standing and has that mean ε, and the sunlight is AM1.5G. The sphere is far smaller than the wavelength, and a value for a range is a mean over photon energy.", "Correlation, which makes the electrons of a narrow d band heavier, is left out, so the real plasma energies are probably lower."], "caution": "Some of these results are doubtful; see the notes after them.", "values": {"unscreened_plasma_energy_of_free_electrons_eV": null, "polarisation_of_plasmon_and_onset": "none, as they are those of the mean ε", "lowest_plasmon_eV": null, "interband_onset_eV": null, "reflectance_percent": {"450 nm": 32, "550 nm": 42, "633 nm": 49, "650 nm": 49}, "permittivity_at_633_nm": {"ε1": 3.2, "ε2": 18}, "interband_ε2": {"0.5 eV": 1.8, "0.75 eV": 2.3, "1 eV": 3.7, "1.25 eV": 7.5, "1.5 eV": 16, "2 eV": 16, "3 eV": 6.1, "5 eV": 6.0}, "colour_CIELAB": {"L*": 70, "a*": 5, "b*": 13, "C*": 14}, "sunlight_absorbed_by_an_opaque_piece_percent": 60, "daylight_through_a_10_nm_film_percent": 39, "width_of_hyperbolic_range_eV": 0.0, "absorption_of_a_small_sphere_in_water_um2_per_um3": {"400 to 700 nm": 18, "700 to 1350 nm": 2.6}, "mean_interband_ε2_from_800_to_2500_nm": 6.1}, "structure": {"cell": {"a": 4.61, "c": 9.07}, "sites": [["Rh", "4e", 0, 0, 0.3314], ["Mo", "2a", 0, 0, 0], ["O", "4f", 0.3019, 0.3019, 0], ["O", "8j", 0.3033, 0.3033, 0.3435]], "relaxed_in": "r²SCAN", "starting_structure": "a measured one from the Crystallography Open Database"}, "ground_state": {"method": "r²SCAN", "program": "dft", "energy_above_hull_meV_per_atom": 0, "magnetic_order": "none"}, "notes_on_the_results": {"notes": ["In this method it is a semimetal, whose few free carriers depend on how the Fermi level is smeared. Their plasma energy comes out about 1.1 eV (1.1 across c and 1.2 along c), which is too rough to count as a value, and the plasmon gets none either.", "Up to 8 eV, the mean ε₂ of the transitions between bands has local peaks of 20 at 1.8 eV, 8.5 at 4.2 eV and 7.9 at 6.1 eV. It is already over 1 at 0.3 eV, the lowest energy that is looked at, so no onset is given.", "At 633 nm, depending on the polarisation, it reflects 47% across c and 51% along c, a contrast of 4 points.", "Between 0.5 and 5 eV, a small sphere of it in water absorbs with its most prominent peak at 3.12 eV, where its cross-section for each volume is 24 μm² per μm³ and ε is 3.1 + 6.4i for the polarisation that absorbs most. By 5 eV that cross-section has risen further, to 53. The sphere's plasmon needs ε₁ near −3.5 and a small ε₂.", "From 6.98 eV to 7.44 eV, ε₁ is negative for one polarisation and positive for another, and that is the widest of several such stretches. But to count as hyperbolic it has to be larger in size than ε₂ in both, and no such range is 0.05 eV wide. Within that stretch it comes nearest at 7.14 eV, where ε is 1.2 + 5.5i across c and −2.2 + 10i along c."]}, "run_times": {"this_property": ["r²SCAN single point with independent-particle optics (18 atoms, 294 k-points, 94 empty bands): 22 min on 4 vCPUs (AMD EPYC)."]}}